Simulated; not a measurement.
{"reaction": "Bi(NEt2)3 → Bi(NHEt)(NEt2)2 + C2H4", "what": "Loss of an alkene from NEt2 in tris(diethylamido)bismuth, in the gas", "ligands": {"NEt2": "diethylamido", "NHEt": "ethylamido"}, "about": "Each species is calculated as one uncharged molecule in vacuum, in its lowest form found, whatever its form in a real solid, liquid or vapour. Molecules are chosen to fill series, and some have never been made.", "series": ["Loss of an alkene from NEt2 in M(NEt2)3, in the gas", "Loss of an alkene from X in BiX3, in the gas"], "method": {"program": "The DFT code, in Gaussian basis sets, with all electrons and scalar relativity (X2C).", "structures": "Shapes, conformers and spins were searched with the learned potential OrbMol-v2. The lowest few of each spin were then relaxed in PBE0-D3(BJ), which also gave the harmonic vibrations. That used x2c-TZVPPall on C and H, and the energies' basis on other atoms.", "energies": "Single points on those structures, each with a search for lower electronic states, in x2c-TZVPPall (quadruple zeta from K on) with added diffuse functions, and with no counterpoise correction. Open shells are unrestricted, and so is a singlet where that lowers it. Each species has the spin that is lowest in ωB97M-V, which is the main method. ωB97M(2) is a double hybrid.", "thermal_terms": "An ideal gas at 1 bar, of rigid rotors with PBE0-D3(BJ)'s unscaled harmonic vibrations. The entropy of modes under about 100 cm⁻¹ is damped by Grimme's formula. Only one conformer counts, so entropies and free energies of floppy molecules are rough. All the methods share these terms, and the spin–orbit shift.", "charges_and_bond_orders": "Intrinsic charges and spin populations come from the DFT code's own form of intrinsic atomic orbitals, and bond orders are Wiberg–Mayer indices in similar orbitals.", "spin_orbit_coupling": "Its shift is that of self-consistent two-component PBE0, in a triple-zeta basis with spin–orbit core potentials on heavy atoms. A light degenerate radical has its first-order lowering instead, and a free F, Cl or Br atom has its hydride's shift plus that lowering (an atom's from the DFT code's built-in PBE atom)."}, "check_against_measurements": "This kind of step is unchecked, as the check had no such case. On 16 measured enthalpies of reductive elimination (of H2, CH4, SiH4 or a halogen, mostly from groups 13 and 14), ωB97M-V is off by a mean of 11 kJ/mol (3.7%), and passes the marks that were set beforehand.", "check_of_the_search": "Of 139 random reactions that were searched again, with 2.5 times the effort and other random starts, 0 of 263 species and 2 of 32 saddles came out over 4 kJ/mol lower. The largest fall in a barrier was 41 kJ/mol (13%). The reaction enthalpies moved by a mean of 0.1 kJ/mol (0.04%). That leaves out 1 whose repeat hadn't ended.", "products_less_reactants": {"enthalpy_at_298_K_kJ_per_mol": {"ωB97M-V": 74.6, "PBE0-D3(BJ)": 88.2, "r²SCAN-D4": 78.5, "ωB97M(2)": 77.6}, "agreement": "The 4 values agree on its sign. They span 14 kJ/mol, or 18% of ωB97M-V's.", "its_parts_kJ_per_mol": {"ωB97M-V electronic energy": 84.5, "spin–orbit shift": 0.4, "PBE0-D3(BJ) zero-point energy": -13.7, "heating to 298 K": 3.3}, "PBE0-D3(BJ)_entropy_at_298_K_J_per_mol_K": 171, "ωB97M-V_Gibbs_energy_at_1_bar_kJ_per_mol": {"298 K": 24, "500 K": -12, "700 K": -47}, "D3(BJ)_dispersion's_part_of_PBE0's_value_kJ_per_mol": 17.8}, "barrier": {"path": "One step, in the reactant's spin, in which a hydrogen moves from the alkyl group's second carbon to the ligand's donor atom, whose bond to that group breaks. No other mechanism was searched, and one may be faster.", "search": "It's the lowest found in 48 tries with the learned potential OrbMol-v2, refined in PBE0-D3(BJ). Only the potential's own saddle, which lies close by, was followed downhill to both sides.", "check_against_measurements": "This kind of step is unchecked, as the check had no such case. A check on 9 measured activation energies (of β-hydride elimination from alkyls of B, Al and Ga, and of the decay of SiH4, Si2H6 and GeH4) missed its marks, as only 5 gave a saddle in PBE0. With ωB97M-V added for such saddles, 9 of the same cases give one, and ωB97M-V is off by a mean of 10 kJ/mol (6.3%), and most on Si2H6, whose saddle lies under its products. Its changes between like molecules are 83% off, and too few are clear for a verdict.", "from_the_separate_reactants_to_the_saddle_without_tunnelling": {"enthalpy_at_298_K_kJ_per_mol": {"ωB97M-V": 252.6, "PBE0-D3(BJ)": 239.2, "r²SCAN-D4": 230.4, "ωB97M(2)": 251.9}, "agreement": "The 4 values agree on its sign. They span 22 kJ/mol, or 9% of ωB97M-V's.", "its_parts_kJ_per_mol": {"ωB97M-V electronic energy": 270.5, "spin–orbit shift": -2.5, "PBE0-D3(BJ) zero-point energy": -14.3, "heating to 298 K": -1.1}, "PBE0-D3(BJ)_entropy_at_298_K_J_per_mol_K": -10, "ωB97M-V_Gibbs_energy_at_1_bar_kJ_per_mol": {"298 K": 256, "500 K": 256, "700 K": 256}, "D3(BJ)_dispersion's_part_of_PBE0's_value_kJ_per_mol": -4.3}, "saddle_in_PBE0-D3(BJ)": {"imaginary_wavenumber_cm⁻¹": 1111, "breaking": [{"bond": "C–H", "length_Å": 1.683, "order": 0.3}, {"bond": "N–C", "length_Å": 1.535, "order": 0.89}], "forming": [{"bond": "N–H", "length_Å": 1.158, "order": 0.57}], "moving_hydrogen's_intrinsic_charge_e": 0.27, "centre's_intrinsic_charge_e": 1.02, "atoms_Å": "Bi 0.000 0.000 0.000; C 0.679 3.923 1.703; C -0.449 2.981 1.446; N 0.087 2.270 0.196; C -0.335 2.928 -1.053; C -1.786 2.720 -1.433; H 0.509 4.950 1.383; H 1.065 2.806 0.505; H 1.100 3.886 2.706; H -0.575 2.221 2.216; H -1.431 3.402 1.216; H -0.121 3.996 -0.935; H 0.314 2.568 -1.857; H -2.461 3.047 -0.642; H -2.022 3.292 -2.333; H -2.008 1.670 -1.641; C 3.020 -0.113 1.842; C 1.761 0.499 2.443; N 0.506 -0.128 2.063; C 0.256 -1.420 2.684; C -0.163 -1.290 4.141; H 3.100 -1.179 2.063; H 3.913 0.378 2.235; H 3.038 0.007 0.754; H 1.836 0.469 3.535; H 1.722 1.562 2.183; H -0.551 -1.914 2.136; H 1.128 -2.088 2.619; H -0.372 -2.275 4.564; H -1.062 -0.678 4.228; H 0.617 -0.830 4.749; C -2.265 -1.464 -1.850; C -2.926 -0.836 -0.641; N -2.017 -0.530 0.441; C -2.669 0.100 1.572; C -3.569 -0.845 2.354; H -3.022 -1.777 -2.571; H -1.684 -2.345 -1.567; H -1.598 -0.769 -2.370; H -3.481 0.065 -0.958; H -3.686 -1.534 -0.271; H -1.896 0.479 2.242; H -3.258 0.972 1.242; H -3.005 -1.714 2.698; H -4.412 -1.202 1.761; H -3.977 -0.334 3.228"}}, "rates": {"method": "Transition-state theory for this one path, with no tunnelling or recrossing. It's capped where the step or its reverse would outrun the collisions of hard spheres 5 Å across. It's the forward rate alone, in the high-pressure limit, so a small molecule at a reactor's pressure can be far slower, and a surface far faster. The rates aren't checked against measurements, and an error of 10 kJ/mol changes one 8-fold at 300 °C. The methods share their entropies, whose error can be tenfold too, and isn't in the spread.", "200 °C": {"log10_of_the_rate_per_s": {"ωB97M-V": -15.3, "PBE0-D3(BJ)": -13.8, "r²SCAN-D4": -12.8, "ωB97M(2)": -15.2}, "spread_across_methods_in_powers_of_ten": 2.5, "in_ωB97M-V": {"set_by": "the saddle", "ΔH_kJ_per_mol": 253, "log10_of_the_prefactor_of_exp(−ΔH/RT)_per_s": 12.6}}, "300 °C": {"log10_of_the_rate_per_s": {"ωB97M-V": -10.3, "PBE0-D3(BJ)": -9.1, "r²SCAN-D4": -8.3, "ωB97M(2)": -10.2}, "spread_across_methods_in_powers_of_ten": 2.0, "in_ωB97M-V": {"set_by": "the saddle", "ΔH_kJ_per_mol": 253, "log10_of_the_prefactor_of_exp(−ΔH/RT)_per_s": 12.7}}, "400 °C": {"log10_of_the_rate_per_s": {"ωB97M-V": -6.7, "PBE0-D3(BJ)": -5.7, "r²SCAN-D4": -5.0, "ωB97M(2)": -6.7}, "spread_across_methods_in_powers_of_ten": 1.7, "in_ωB97M-V": {"set_by": "the saddle", "ΔH_kJ_per_mol": 253, "log10_of_the_prefactor_of_exp(−ΔH/RT)_per_s": 12.9}}}, "species": [{"species": "Bi(NEt2)3", "name": "tris(diethylamido)bismuth", "formula": "C12H30BiN3", "spin": "singlet", "starts_relaxed": {"by the learned potential": 76, "by DFT, until clearly higher": 2}, "in_PBE0-D3(BJ)": {"bonds_to_the_centre": [{"ligand": "NEt2", "count": 2, "distances_Å": {"Bi–N": 2.141}, "bond_order": 0.81, "relaxed_force_constant_N_per_m": 204, "ligand's_intrinsic_charge_e": -0.36}, {"ligand": "NEt2", "count": 1, "distances_Å": {"Bi–N": 2.153}, "bond_order": 0.81, "relaxed_force_constant_N_per_m": 195, "ligand's_intrinsic_charge_e": -0.36}], "angles_degrees": {"N–Bi–N": [90, 91, 105]}, "centre's_charge_e": {"intrinsic": 1.07, "Bader": 1.46}, "dipole_moment_D": 1.12, "highest_filled_level_eV": -5.49, "orbital_gap_eV": 5.11, "zero_point_energy_kJ_per_mol": 1090.3, "entropy_at_298_K_J_per_mol_K": 671, "strongest_harmonic_infrared_bands_[cm⁻¹,km/mol]": [[1034, 131], [2965, 151], [3006, 126], [3108, 122], [3122, 160]], "atoms_Å": "Bi 0.000 0.000 0.000; C 0.189 4.138 1.573; C -0.517 2.830 1.247; N 0.071 2.137 0.121; C -0.053 2.792 -1.163; C -1.474 2.987 -1.679; H 0.084 4.872 0.772; H 1.255 3.967 1.736; H -0.233 4.580 2.479; H -0.447 2.167 2.113; H -1.590 3.029 1.103; H 0.450 3.767 -1.128; H 0.512 2.207 -1.899; H -2.063 3.616 -1.010; H -1.467 3.465 -2.662; H -1.992 2.028 -1.772; C 3.096 -0.297 2.028; C 1.830 0.469 2.394; N 0.571 -0.168 2.053; C 0.336 -1.465 2.662; C 0.109 -1.373 4.163; H 3.157 -1.259 2.540; H 3.982 0.279 2.302; H 3.142 -0.488 0.952; H 1.841 0.679 3.471; H 1.849 1.444 1.901; H -0.558 -1.892 2.200; H 1.151 -2.179 2.470; H -0.130 -2.358 4.572; H -0.718 -0.697 4.385; H 0.994 -1.007 4.687; C -2.435 -1.282 -1.813; C -2.988 -0.661 -0.547; N -2.021 -0.530 0.520; C -2.596 0.041 1.721; C -3.472 -0.935 2.493; H -3.241 -1.471 -2.523; H -1.941 -2.233 -1.598; H -1.714 -0.631 -2.317; H -3.446 0.314 -0.795; H -3.815 -1.291 -0.197; H -1.781 0.365 2.372; H -3.185 0.943 1.482; H -2.901 -1.823 2.772; H -4.338 -1.261 1.914; H -3.847 -0.468 3.407"}}, {"species": "Bi(NHEt)(NEt2)2", "name": "bis(diethylamido)(ethylamido)bismuth", "formula": "C10H26BiN3", "spin": "singlet", "starts_relaxed": {"by the learned potential": 56, "by DFT, until clearly higher": 2}, "in_PBE0-D3(BJ)": {"bonds_to_the_centre": [{"ligand": "NHEt", "count": 1, "distances_Å": {"Bi–N": 2.138}, "bond_order": 0.83, "relaxed_force_constant_N_per_m": 203, "ligand's_intrinsic_charge_e": -0.37}, {"ligand": "NEt2", "count": 2, "distances_Å": {"Bi–N": 2.136}, "bond_order": 0.82, "relaxed_force_constant_N_per_m": 217, "ligand's_intrinsic_charge_e": -0.35}], "angles_degrees": {"N–Bi–N": [90, 105]}, "centre's_charge_e": {"intrinsic": 1.08, "Bader": 1.45}, "dipole_moment_D": 1.12, "highest_filled_level_eV": -5.67, "orbital_gap_eV": 5.18, "zero_point_energy_kJ_per_mol": 942.4, "entropy_at_298_K_J_per_mol_K": 623, "strongest_harmonic_infrared_bands_[cm⁻¹,km/mol]": [[1033, 124], [2958, 91], [3040, 120], [3110, 112], [3121, 117]], "atoms_Å": "Bi 0.000 0.000 0.000; C -1.851 -3.785 -1.500; C -1.026 -2.513 -1.558; N -0.790 -1.973 -0.231; H -1.329 -4.563 -0.936; H -2.044 -4.173 -2.503; H -2.807 -3.600 -1.007; H -0.093 -2.712 -2.108; H -1.563 -1.755 -2.134; H -0.277 -2.631 0.343; C -2.408 2.535 -2.638; C -1.566 2.183 -1.421; N -1.692 0.789 -1.038; C -2.992 0.384 -0.538; C -3.499 1.124 0.694; H -2.164 1.877 -3.475; H -2.222 3.567 -2.943; H -3.476 2.440 -2.434; H -1.819 2.877 -0.604; H -0.515 2.367 -1.662; H -3.729 0.488 -1.345; H -2.938 -0.684 -0.316; H -4.469 0.729 1.004; H -3.623 2.193 0.510; H -2.808 1.008 1.533; C 2.992 -1.474 -1.696; C 2.619 -0.006 -1.521; N 1.223 0.312 -1.720; C 0.717 0.152 -3.066; C 1.206 1.238 -4.013; H 2.430 -2.102 -0.999; H 2.778 -1.827 -2.706; H 4.058 -1.630 -1.511; H 2.903 0.311 -0.510; H 3.236 0.603 -2.196; H -0.374 0.187 -3.016; H 0.971 -0.832 -3.487; H 0.921 2.226 -3.644; H 0.770 1.103 -5.006; H 2.292 1.223 -4.127"}}, {"species": "C2H4", "name": "ethylene", "formula": "C2H4", "smiles": "C=C", "spin": "singlet"}], "run_times": ["search over shapes, conformers and spins, with the learned potential OrbMol-v2, 3 runs (6 to 46 atoms): 14 to 876 s each on 4 vCPUs (AMD EPYC).", "PBE0-D3(BJ) relaxations and vibrations, in the DFT code, 2 runs (40 to 46 atoms): 831 to 1,339 s each on 16 vCPUs (AMD EPYC).", "single points in four functionals, with PBE0's charges and bond orders, in the DFT code, 3 runs (40 to 46 atoms): 348 to 496 s each on 16 vCPUs (AMD EPYC, Intel Xeon).", "PBE0-D3(BJ) relaxations and vibrations, in the DFT code (6 atoms): 10 s on 4 vCPUs (AMD EPYC).", "single points in four functionals, with PBE0's charges and bond orders, in the DFT code (6 atoms): 17 s on 4 vCPUs (AMD EPYC).", "PBE0 single points without and with spin–orbit coupling, in the DFT code, 3 runs (40 to 46 atoms): 42 to 52 s each on 16 vCPUs (AMD EPYC, Intel Xeon).", "PBE0 single points without and with spin–orbit coupling, in the DFT code (6 atoms): 3 s on 4 vCPUs (AMD EPYC).", "search for the saddle point, with the learned potential OrbMol-v2 (46 atoms): 3,279 s on 4 vCPUs (AMD EPYC).", "PBE0-D3(BJ) saddle search and vibrations, in the DFT code (46 atoms): 901 s on 16 vCPUs (AMD EPYC)."]}